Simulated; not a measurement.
{"film": "Ni", "face": "Ni(111)", "precursor": "Ni(CH2CHCH2)2", "co_reactants": ["CH3CH2I", "H2"], "about": "A calculated cycle of thermal atomic layer deposition (ALD), in growth on one face of the film itself, so it says nothing of nucleation on another material. Its values are calculated, and use a measurement only where they say so. The precursor and the process may never have been tried, and volatility wasn't calculated. * marks an adsorbed species, (g) a gas and (s) a solid. Formulas show which atoms are joined, and no multiple bonds.", "caveat": "In rev-vdW-DF2's tests of this slab with Cl, CO and an adatom, a finer k-mesh than the energies' moved an energy of adsorption by up to 0.01 eV (0.8%), a wider cell (where the site was the same) by 0.007 eV (0.4%), and more held layers by 0.01 eV (0.6%), where the percentages are of those energies' mean size. r²SCAN+rVV10 makes the clean slab a stronger magnet than rev-vdW-DF2 does (0.81 μB an atom against 0.65), and can stand apart on it: counted from CH₄ and H₂, it puts a C atom 0.48 eV higher, against at most 0.13 on the pure metals without spin.", "series": ["Thermal ALD on Ni(111) with CH3CH2I and then H2, in which the metal's precursor changes", "Thermal ALD on Ni(111) from Ni(CH2CHCH2)2, in which the co-reactant changes", "Thermal ALD from Ni(CH2CHCH2)2 and CH3CH2I and then H2, in which the film or its face changes"], "conditions": "Ni(CH2CHCH2)2 at 10 Pa for 2 s, then CH3CH2I at 100 Pa for 10 s, then H2 at 100 Pa for 10 s, each followed by 5 s in vacuum.", "method": {"slab": "The slab was cut from the crystal at rev-vdW-DF2's lattice (a = 3.497 Å), and is 6.1 Å thick, with its lowest 50% of atoms held. It's a magnet in rev-vdW-DF2, with up to 0.7 μB on an atom, and the learned potentials that proposed its structures take no spin.", "dft": "Plane-wave PAW DFT in our DFT code. Each adsorbed fragment and each step was calculated alone on a slab about 11 to 14 Å wide. Learned potentials proposed poses and paths, and rev-vdW-DF2 gave the structures and the adsorbates' harmonic vibrations. r²SCAN+rVV10, optB88-vdW and RPBE are single points on those. optB88-vdW is close kin to rev-vdW-DF2, so their agreement shows little. RPBE has no dispersion, and can leave a molecule unbound on those structures, which acts as a false barrier to its landing, so its kinetics means little for bulky precursors.", "network": "The steps were listed by rule: the loss of each ligand, the scissions of small fragments, chosen transfers of H and of ligands, and the ways to volatile products. A step outside that list may be faster. A metal complex or silane that any of our cycles doses is taken only in the pose in which it lands, even where a step makes it on the face. Some have a form that is lower by 0.2 to about 2 eV, so such a step can be far too slow. A larger ligand breaks down only by the one or two routes that a rough search with the learned potential PET-MAD found easiest, and takes H in one order. That choice matters: for one Ru precursor, adding other cycles' carbon fragments cut the growth 7 to 600 times, and the precursor's own deposition thousands of times.", "rates": "Harmonic transition-state theory, on the adsorbates' own modes less a saddle's lowest, with those under 50 cm⁻¹ raised to that, and ideal gases with their full entropy. There's no tunnelling, and equivalent paths count once. Diffusion and a molecule's landing in its adsorbed state are assumed to have no barrier. An atom joins or leaves a solid, with no barrier, as a bare adatom. On a flat face a lone one usually lies well above the solid, so the last ligand may leave more easily at a real step or island. A metal atom can also do so with one of the face's O, as at a kink, and in a further run with one halogen. Either can give etching, which may or may not be real. Where DFT's layers of a compound film's own elements, or of Al or Zn, gather into islands, atoms also pass straight between those and the solids, which can speed etching as well as growth, though a step's values are a lone adatom's. Other atoms first have to leave theirs.", "simulation": "Our own mean-field rate equations, with 15 sites a nm² and nothing fitted to measurements, ran from the clean face for up to 100 cycles. Residues can go on building up for thousands, so even a growth that isn't marked as still changing may later fall, or stop. By-products never return, one with a metal, Si or B but no C or H leaves no faster than its vapour pressure in that functional allows (where it isn't also a reactant, and the calculated solids and 100 Pa of O2 can make it up; RPBE's is often many powers of ten above the others', and can give false etching), and the face keeps its structure. In a cycle, residues stay on top and block the face, and a solid that their chemical potentials favour is only noted. The precursor was also run by itself, on the steps that all its cycles on this face share, and once more with its metal's carbides, nitrides, oxides and phosphides free to grow and one atomic layer of the film within reach. Any carbon of its own can also become graphite, with no barrier, in a third such run, and in no other. In those three its own O, and its N except on a nitride, are crowded as its other fragments are. No other solid has a surface of its own, so the model can miss the growth of an oxide that ends a real window. The cycles ended sooner only where they repeated exactly, or were very slow to integrate. Any others are marked as still changing if their deposit varied by over 5% plus 0.005 atoms a nm² in the last 30, unless they swing. A swing's mean can depend on the time steps. Bare foreign adatoms that are under 1e-20 a site name no solid, unless the face also holds islands of them, or bare carbon chains.", "crowding": "A fragment's binding weakens as in DFT's layers of it, or of one with the same two or more atoms other than H, and steeply beyond the densest, which a small cell can make too sharp for a large ligand. Any other, and NH3, is raised by the layer's spreading pressure times its van der Waals footprint, and if it's volatile by at most its binding. Any attraction in DFT's layers is left out, unless single atoms gather into islands. A gas with a calculated vapour pressure counts as volatile above 1e-4 Pa, a sharp switch that can itself start or stop the growth. Only this cycle's own layers lend their curves, so another cycle on this face may crowd the same fragment differently. A molecule that may lie on top of the layer takes almost no room, so one that evaporates slowly can pile up past a layer. A metal complex's saddle is raised as its reactants are, and any other by the mean of its two sides. There are no hydrogen bonds between unlike species, so NH3 and H2O are hindered too much. In 5678 of our rev-vdW-DF2 calculations of a fragment or a saddle in a layer of another, made after this rule was chosen, the mean rise was 0.52 eV, and 0.80 eV by this rule, whose mean error was 0.50 eV (77% of the rises' mean size). 40% of those layers were of O, CO, Cl or F, and 75% on pure metals. A full layer can jam, since a step's products need their whole size in it, which can give a false lack of growth. Growth can be very sensitive to those sizes: making one residue 7% smaller cut one cycle's a hundredfold, and giving fragments that differ only in H their own sizes, in place of one, moved some onsets by over 200 K, in several functionals alike. The model also assumes that H crowds only H, that bare metal atoms crowd only each other, that a co-reactant's own O, N, halogen, Si, B, Al or Zn species crowd only each other (but for O beside a halide or oxide precursor), and that all the rest crowd each other. In DFT's layers those groups do crowd each other. The assumption stands in for a real layer's defects and for reactions on top of it, so the groups' amounts can add up to more than a real face holds. One further run has a single group. Where a layer was calculated in two cells, and its lone fragment binds more strongly in the wider one than in the narrower, that gain is left out, as is any smaller repulsion."}, "checks_against_measurements": ["This model missed our pass mark against published processes (70% of each outcome right, and temperatures within 50 K, better than guessing their median and 75% in order). So did an earlier version, whose cases guided its changes. It ran at its own doses, on flat faces, and is fitted to no case, but wasn't built blind to any. Growth counted, self-limited or not, at any temperature that the paper tried, unless one foreign solid stayed favoured. The figures are rev-vdW-DF2's. Its new cases are too few for a pass. Of 6 processes that grew the metal, it grew it in 3, but all of those are just old cases with one more dose. In 6 that grew an oxide or a nitride, it grew no metal, but nothing else either. For 7 precursors, its temperatures of decomposition were a mean 219 K from the published ones (42% of the absolute temperature; +162 K with its sign), or 120 K (23%; +40 K) if their carbon can become graphite, against 85 K for guessing their median. Many of the published ones are only upper bounds, and one is disputed. On the old cases, which are no test of the changes, it grew the metal in 19 of the 24 that did (RPBE in 4, and rev-vdW-DF2 in 2 if every adsorbate crowds every other), and wrongly in 3 of the 11 that didn't. It was off by 78 K (16%; +58 K) in 18 lowest reported temperatures of growth, against 47 K for guessing, and by 267 K (50%; +255 K) in 8 of decomposition, or 126 K (24%; +37 K) with graphite, against 86 K. Temperatures outside 50 to 650 °C count as those ends, and without graphite 9 of the 15 precursors didn't decompose below 650 °C. Most of the processes that grew the metal burn the ligands of Ru, Rh or Ir, and none confirms the model's growth from a chloride, or of a silicide or an aluminide.", "The model also missed our pass mark on published processes for Co, Cu, Ni, Pt, W and four nitrides, with no silicide or aluminide among them. They were listed beforehand, but the model was then changed after runs on closely related cycles, and a few weren't calculated. In rev-vdW-DF2 it grew the metal in 13 of 15 that did (7 if every adsorbate crowds every other, and 4 in RPBE), though two of those were only a Cu precursor's own decomposition. The count stayed at 13 until more of nitrogen's steps were added, which made it 14, but that came after these results had been seen, so the gain is no test. It grew the metal in just 2 of 12 more that had been set aside as poorer tests. It grew a conducting nitride in 2 of 10 that did, and only from 450 °C. Of 28 that gave an oxide, another nitride or nothing, it wrongly grew the conductor in 11 (4 with that crowding), and nothing in 14. With O₂ or O₃ as the only co-reactant, all 12 processes of Co, Cu, Ni and W really gave oxides, but it gave the metal in 7. It was off by a mean 122 K (23% of the absolute temperature; +89 K with its sign) in 11 lowest reported temperatures of growth, most of all on the nitrides, against 79 K for guessing their median. In 11 temperatures of decomposition, many only bounds and none on Cu or Ni, it was off by 264 K (51%; +264 K), or 135 K (26%; +84 K) with graphite, against 66 K. Those figures count as 650 °C the 2 that didn't grow below that, and the 7 that didn't decompose (1 with graphite).", "Against the tabulated enthalpies of 26 whole reactions of 12 precursors (halides, carbonyls and RuO₄), for each molecule of precursor, the mean absolute error was 1.57 eV (47% of the mean size) in rev-vdW-DF2, 1.59 (47%) in r²SCAN+rVV10, 1.94 (57%) in optB88-vdW and 1.76 (52%) in RPBE. Every one was too far uphill in every method, so the methods' spread doesn't show this error. VASP repeated three of them in all but RPBE, and was a further 0.05 to 0.36 eV uphill (2% to 13% of the error). In rev-vdW-DF2, 93 differences between them of over 0.3 eV (5.1 on average) were 15% off, and 95% had the right sign. So rev-vdW-DF2 missed our pass mark (0.5 eV and 15%). For 3 that burn two precursors' ligands, the mean absolute error was 5.53 eV (8.9% of the mean size) in rev-vdW-DF2, 4.46 (7.1%) in r²SCAN+rVV10, 5.67 (9.1%) in optB88-vdW and 4.88 (7.8%) in RPBE. So rev-vdW-DF2 missed our pass mark (the same).", "Against 15 barriers of small molecules on Ru, Rh, Ir and NiAl, derived from measurements (three are those of functionals that match molecular beams, one of them RPBE), the mean absolute error was 0.41 eV (46% of the mean size) in rev-vdW-DF2, 0.50 (55%) in r²SCAN+rVV10, 0.35 (39%) in optB88-vdW and 0.16 (18%) in RPBE. On average rev-vdW-DF2 put the 7 from the gas 0.56 eV (77%) too low, the 5 splittings on the surface 0.29 eV (31%) too low and the 3 recombinations 0.28 eV (22%) too high. In rev-vdW-DF2, 29 differences between them of over 0.2 eV (0.87 on average) were 58% off, and 86% had the right sign. So rev-vdW-DF2 missed our pass mark (0.2 eV and 25%, with differences under 50% off and 85% right in sign). RPBE met it. Trends between faces are barely tested. No measured case had a halogen, a precursor or a large ligand, or was on Mo or a silicide.", "Against 9 binding energies of H, O and small molecules on Ru, Rh and Ir, derived from measurements, the mean absolute error was 0.33 eV (29% of the mean size) in rev-vdW-DF2, 0.49 (43%) in r²SCAN+rVV10, 0.33 (29%) in optB88-vdW and 0.29 (25%) in RPBE. In rev-vdW-DF2, all of them were too strong. RPBE's error is mostly that of NH₃ and two alkanes, which it binds too weakly or not at all. In rev-vdW-DF2, 7 differences between them of over 0.2 eV (0.61 on average) were 25% off, and 100% had the right sign. So rev-vdW-DF2 missed our pass mark (0.2 eV and 25%, with differences under 50% off and 85% right in sign). Trends between faces are barely tested. No measured case had a halogen, a precursor or a large ligand, or was on Mo or a compound."], "this_network": {"fragments": 38, "steps": {"with a saddle": 46, "with an estimated top": 3, "dropped, since a fragment of theirs falls apart by itself": 3}, "layers": 8}, "how_steps_are_given": "Each functional's list is the reaction energy and the barrier (electronic, in eV), and log10 of the rate constant per second at 200, 300 and 400 °C. All are for the bare face, and count from reactants that lie apart, so crowding changes them. A rate is the constant times each reactant's coverage, and a landing's is for one site at its dose's pressure. The bonds and the prefactor are rev-vdW-DF2's, and the prefactor goes with the electronic barrier at 300 °C. The lists of fastest steps rank only scissions, chosen transfers and desorption, and not additions or most other reverse steps, which may be faster.", "cycle": {"simulation": "rev-vdW-DF2's at 200 °C", "outcome": "self-limited growth", "its last cycle's balance for each Ni atom, to two figures, without traces but with side reactions, which an endless supply of gas can make huge": "Ni(CH2CHCH2)2(g) + 4.4 H2(g) → Ni(s) + 0.63 C2H4(g) + 0.43 C2H2(g) + 3.8 CH4(g)", "doubt": "For its gases to leave at 200 °C, the model's crowding has to weaken their binding: C2H2's by at least 1.1 eV. On a real face they may stay, or react in another way.", "route": "One closed route along that cycle's net flows, for one unit of Ni. Others run beside it, so its net reaction needn't be the balance. On balance this route takes up no CH3CH2I.", "net": {"reaction": "Ni(CH2CHCH2)2(g) + 7 H2(g) → Ni(s) + 6 CH4(g)", "electronic energy, and free energy at 200, 300 and 400 °C with each gas at 1 bar, in eV": {"rev-vdW-DF2": [-7.31, -5.28, -5.08, -4.85], "r²SCAN+rVV10": [-8.07, -6.04, -5.84, -5.61], "optB88-vdW": [-7.27, -5.24, -5.04, -4.81], "RPBE": [-7.76, -5.73, -5.53, -5.3]}, "agreement": "The functionals agree on the sign at 300 °C, where they differ by up to 0.80 eV, or 15% of its mean size.", "by_other_methods": {"about": "Enthalpy at 298 K, partly from measurement. The gases and the solid's free atoms are in each method, in Gaussians, with rev-vdW-DF2's vibrations. The atoms condense by their elements' measured enthalpies of sublimation (CRC Handbook, 2000), and a compound forms from its elements in rev-vdW-DF2. It has no spin–orbit coupling, whose lowering of a heavy atom would put deposition further downhill. No rate or simulation uses it. Against the tabulated enthalpies of 12 reductions of gaseous halides and oxides by H₂, the mean absolute error was 0.46 eV (20% of the mean size) in ωB97M-V, 0.55 (23%) in ωB97M(2) and 0.35 (15%) in CCSD(T). So ωB97M-V missed our pass mark (0.5 eV and 15%). On the 26 reactions by which the slabs' methods were checked, the mean absolute error was 0.72 eV (21% of the mean size) in ωB97M-V, 0.85 (25%) in ωB97M(2) and 0.32 (9.4%) in CCSD(T). On the 3 that burn ligands, the mean absolute error was 1.68 eV (2.7% of the mean size) in ωB97M-V, 1.68 (2.7%) in ωB97M(2) and 0.32 (2.1%) in CCSD(T) (on the 1 that gave a value). No scored case had Rh or Ir. The double hybrid ωB97M(2) can break down on Ni and Co complexes: it gives 4.0 eV for Ni(CO)4 → Ni + 4 CO, over twice CCSD(T)'s 1.9. No scored case had Co.", "enthalpy_at_25_°C_eV": {"CCSD(T)": -6.49, "ωB97M-V": -7.55, "ωB97M(2)": -5.78}}}, "doses": [{"dose": "Ni(CH2CHCH2)2", "sum": "Ni(CH2CHCH2)2(g) → Ni(s) + 7/2 H2(g) + 3 CHC*", "steps": [{"step": "Ni(CH2CHCH2)2(g) → Ni(CH2CHCH2)2*", "rev-vdW-DF2": [-2.07, 0.0, 3.8, 3.8, 3.8], "r²SCAN+rVV10": [-2.34, 0.0, 3.8, 3.8, 3.8], "optB88-vdW": [-1.94, 0.0, 3.8, 3.8, 3.8], "RPBE": [-0.03, 0.0, -0.3, -0.4, -0.4]}, {"step": "Ni(CH2CHCH2)2* → Ni(CH2CHCH2)* + CH2CHCH2*", "note": "Its top is the highest of several saddles.", "rev-vdW-DF2": [-0.16, 0.36, 9.3, 10.0, 10.5], "r²SCAN+rVV10": [-0.11, 0.38, 9.1, 9.8, 10.3], "optB88-vdW": [-0.21, 0.27, 10.2, 10.7, 11.1], "RPBE": [0.33, 9.6, 10.3, 10.7], "bonds_at_the_saddle": "Ni–C 3.30 Å", "log10_prefactor": 13.1}, {"step": "Ni(CH2CHCH2)* → Ni* + CH2CHCH2*", "rev-vdW-DF2": [0.11, 0.42, 7.8, 8.5, 9.0], "r²SCAN+rVV10": [-0.05, 0.32, 8.9, 9.4, 9.8], "optB88-vdW": [0.26, 0.46, 7.4, 8.1, 8.7], "RPBE": [0.72, 0.9, 2.7, 4.3, 5.4], "bonds_at_the_saddle": "Ni–C 2.65 Å", "log10_prefactor": 12.2}, {"step": "CH2CHCH2* → CH2CHCH* + H*", "times": "2", "rev-vdW-DF2": [0.0, 0.55, 8.3, 9.1, 9.7], "r²SCAN+rVV10": [0.01, 0.59, 7.9, 8.8, 9.4], "optB88-vdW": [0.04, 0.6, 7.8, 8.7, 9.4], "RPBE": [0.07, 0.62, 7.5, 8.5, 9.2], "bonds_at_the_saddle": "C–H 1.75 Å", "log10_prefactor": 14.0}, {"step": "CH2CHCH* → CHCHCH* + H*", "times": "2", "rev-vdW-DF2": [-0.13, 0.45, 9.5, 10.1, 10.6], "r²SCAN+rVV10": [-0.06, 0.5, 8.9, 9.7, 10.3], "optB88-vdW": [-0.11, 0.49, 9.0, 9.8, 10.3], "RPBE": [-0.05, 8.8, 9.6, 10.2], "bonds_at_the_saddle": "C–H 1.70 Å", "log10_prefactor": 14.1}, {"step": "CHCHCH* → C2H2* + CH*", "times": "2", "rev-vdW-DF2": [-0.28, 0.75, 5.2, 6.6, 7.6], "r²SCAN+rVV10": [-0.17, 0.81, 4.7, 6.1, 7.1], "optB88-vdW": [-0.23, 0.83, 4.5, 6.0, 7.0], "RPBE": [-0.25, 0.81, 4.7, 6.1, 7.2], "bonds_at_the_saddle": "C–C 1.98 Å", "log10_prefactor": 13.2}, {"step": "2 CH* → C2H2*", "rev-vdW-DF2": [-0.32, 0.75, 5.0, 6.5, 7.4], "r²SCAN+rVV10": [-0.52, 0.66, 6.0, 7.3, 8.1], "optB88-vdW": [-0.28, 0.78, 4.6, 6.1, 7.2], "RPBE": [-0.31, 0.78, 4.7, 6.2, 7.2], "bonds_at_the_saddle": "C–C 1.90 Å", "log10_prefactor": 13.0}, {"step": "C2H2* → CHC* + H*", "times": "3", "rev-vdW-DF2": [0.31, 1.13, 2.9, 4.8, 6.1], "r²SCAN+rVV10": [1.13, 2.9, 4.8, 6.2], "optB88-vdW": [0.34, 1.17, 2.4, 4.4, 5.8], "RPBE": [0.39, 1.24, 1.7, 3.9, 5.3], "bonds_at_the_saddle": "C–H 1.77 Å", "log10_prefactor": 14.7}, {"step": "2 H* → H2*, with no saddle by assumption", "times": "7/2", "note": "Many starts of H2* fell apart as they relaxed on the learned potential PET-MAD, so the simulation lets it split and rejoin with no saddle, beside any path that has one. DFT didn't test that.", "reaction_energy_eV": {"rev-vdW-DF2": 0.82, "r²SCAN+rVV10": 0.85, "optB88-vdW": 0.79, "RPBE": 0.76}}, {"step": "H2* → H2(g)", "times": "7/2", "rev-vdW-DF2": [0.26, 0.26, 11.8, 12.2, 12.4], "r²SCAN+rVV10": [0.35, 0.35, 10.9, 11.4, 11.7], "optB88-vdW": [0.2, 0.2, 12.5, 12.7, 12.9], "RPBE": [0.0, 0.0, 13.0, 13.1, 13.1], "log10_prefactor": 14.4}, {"step": "Ni* → Ni(s)", "reaction_energy_eV": {"rev-vdW-DF2": -1.17, "r²SCAN+rVV10": -1.26, "optB88-vdW": -1.11, "RPBE": -1.05}}]}, {"dose": "H2", "sum": "21/2 H2(g) + 3 CHC* → 6 CH4(g)", "steps": [{"step": "H2(g) → H2*", "times": "21/2", "rev-vdW-DF2": [-0.26, 0.0, 5.8, 5.7, 5.7], "r²SCAN+rVV10": [-0.35, 0.0, 5.8, 5.7, 5.7], "optB88-vdW": [-0.2, 0.0, 5.8, 5.7, 5.7], "RPBE": [0.0, 0.0, 4.2, 4.4, 4.5]}, {"step": "H2* → 2 H*, with no saddle by assumption", "times": "21/2", "note": "Many starts of H2* fell apart as they relaxed on the learned potential PET-MAD, so the simulation lets it split and rejoin with no saddle, beside any path that has one. DFT didn't test that.", "reaction_energy_eV": {"rev-vdW-DF2": -0.82, "r²SCAN+rVV10": -0.85, "optB88-vdW": -0.79, "RPBE": -0.76}}, {"step": "CHC* + H* → C2H2*", "times": "3", "rev-vdW-DF2": [-0.31, 0.82, 5.1, 6.6, 7.7], "r²SCAN+rVV10": [0.84, 4.9, 6.5, 7.6], "optB88-vdW": [-0.34, 0.83, 4.9, 6.5, 7.6], "RPBE": [-0.39, 0.85, 4.8, 6.3, 7.5], "bonds_at_the_saddle": "C–H 1.77 Å", "log10_prefactor": 13.8}, {"step": "C2H2* → 2 CH*", "times": "3", "rev-vdW-DF2": [0.32, 1.07, 2.0, 4.0, 5.3], "r²SCAN+rVV10": [0.52, 1.18, 0.8, 2.9, 4.4], "optB88-vdW": [0.28, 1.07, 2.0, 4.0, 5.3], "RPBE": [0.31, 1.09, 1.8, 3.8, 5.2], "bonds_at_the_saddle": "C–C 1.90 Å", "log10_prefactor": 13.3}, {"step": "CH* + H* → CH2*", "times": "6", "rev-vdW-DF2": [0.38, 0.66, 6.4, 7.7, 8.6], "r²SCAN+rVV10": [0.65, 6.6, 7.9, 8.7], "optB88-vdW": [0.36, 0.67, 6.3, 7.6, 8.5], "RPBE": [0.33, 0.65, 6.6, 7.9, 8.7], "bonds_at_the_saddle": "C–H 1.67 Å", "log10_prefactor": 13.6}, {"step": "CH2* + H* → CH3*", "times": "6", "rev-vdW-DF2": [-0.02, 0.63, 6.8, 8.0, 8.9], "r²SCAN+rVV10": [-0.12, 0.62, 6.9, 8.1, 8.9], "optB88-vdW": [-0.07, 0.63, 6.8, 8.0, 8.9], "RPBE": [-0.12, 0.61, 7.0, 8.2, 9.0], "bonds_at_the_saddle": "C–H 1.74 Å", "log10_prefactor": 13.5}, {"step": "CH3* + H* → CH4*", "times": "6", "rev-vdW-DF2": [0.14, 0.92, 4.3, 6.1, 7.4], "r²SCAN+rVV10": [0.25, 1.09, 2.4, 4.6, 6.1], "optB88-vdW": [-0.02, 0.85, 5.0, 6.7, 7.9], "RPBE": [-0.42, 0.72, 6.4, 7.8, 8.9], "bonds_at_the_saddle": "C–H 1.56 Å", "log10_prefactor": 14.1}, {"step": "CH4* → CH4(g)", "times": "6", "rev-vdW-DF2": [0.13, 0.13, 11.5, 11.5, 11.5], "r²SCAN+rVV10": [0.16, 0.16, 11.1, 11.2, 11.3], "optB88-vdW": [0.17, 0.17, 11.0, 11.1, 11.2], "RPBE": [-0.08, 0.0, 13.0, 13.1, 13.0], "log10_prefactor": 12.7}]}]}, "competing_reactions": {"fastest_steps_of_each_reactant_and_ligand": {"Ni(CH2CHCH2)2*": [{"step": "Ni(CH2CHCH2)2* → Ni(CH2CHCH2)* + CH2CHCH2*", "values": "as above"}, {"step": "Ni(CH2CHCH2)2* → Ni(CH2CHCH2)(CH2CHCH)* + H*", "rev-vdW-DF2": [-0.48, 0.53, 8.9, 9.7, 10.3], "r²SCAN+rVV10": [-0.52, 0.54, 8.9, 9.7, 10.3], "optB88-vdW": [-0.47, 0.57, 8.6, 9.4, 10.0], "RPBE": [-0.61, 0.6, 8.2, 9.2, 9.8], "bonds_at_the_saddle": "C–H 1.74 Å", "log10_prefactor": 14.4}, {"step": "Ni(CH2CHCH2)2* + H* → Ni(CH2CHCH2)* + CH3CHCH2*", "note": "Its top is the highest of several saddles.", "rev-vdW-DF2": [0.09, 1.1, 1.6, 3.6, 5.1], "r²SCAN+rVV10": [0.2, 1.1, 1.6, 3.7, 5.2], "optB88-vdW": [-0.09, 1.1, 1.6, 3.7, 5.2], "RPBE": [-0.59, 1.1, 1.6, 3.7, 5.2], "bonds_at_the_saddle": "Ni–C 2.07 Å, C–H 1.51 Å", "log10_prefactor": 13.4}, {"step": "Ni(CH2CHCH2)2* → Ni(CH2CHCH2)2(g)", "rev-vdW-DF2": [2.07, 2.07, -4.6, -0.7, 2.0], "r²SCAN+rVV10": [2.34, 2.34, -7.5, -3.1, 0.0], "optB88-vdW": [1.94, 1.94, -3.2, 0.5, 3.0], "RPBE": [0.03, 0.03, 13.0, 13.1, 13.1], "log10_prefactor": 17.6}], "CH3CH2I*": [{"step": "CH3CH2I* → CH3CH* + H* + I*", "note": "Its top isn't a converged saddle, but is held where a learned potential's was. In DFT further bonds parted beyond its top. No minimum was found for CH3CHI*, whose pieces stand for it.", "rev-vdW-DF2": [-1.4, 8.9, 9.4, 9.7], "r²SCAN+rVV10": [-1.62, 0.25, 9.3, 9.7, 9.9], "optB88-vdW": [-1.26, 0.33, 8.5, 9.0, 9.4], "RPBE": [-0.99, 6.5, 7.4, 8.0], "log10_prefactor": 11.9}, {"step": "CH3CH2I* → C2H5* + I*", "note": "Its top isn't a converged saddle, but is held where a learned potential's was.", "rev-vdW-DF2": [-1.13, 7.9, 8.8, 9.4], "r²SCAN+rVV10": [-1.47, 0.41, 9.0, 9.6, 10.1], "optB88-vdW": [-1.04, 0.54, 7.6, 8.5, 9.1], "RPBE": [-0.8, 0.75, 5.4, 6.7, 7.6], "log10_prefactor": 13.2}, {"step": "CH3CH2I* → CH3CH2I(g)", "rev-vdW-DF2": [1.1, 1.1, 4.9, 6.8, 8.1], "r²SCAN+rVV10": [1.18, 1.18, 4.0, 6.1, 7.5], "optB88-vdW": [1.11, 1.11, 4.8, 6.7, 8.0], "RPBE": [0.15, 0.15, 13.0, 13.1, 13.1], "log10_prefactor": 16.5}], "H2*": [{"step": "H2* → 2 H*", "rev-vdW-DF2": [-0.82, 0.07, 13.0, 13.1, 13.1], "r²SCAN+rVV10": [-0.85, 0.07, 13.0, 13.1, 13.1], "optB88-vdW": [-0.79, 0.1, 12.8, 12.9, 12.9], "RPBE": [-0.76, 0.09, 12.9, 13.0, 13.0], "bonds_at_the_saddle": "H–H 1.13 Å", "log10_prefactor": 13.7}, {"step": "H2* → H2(g)", "values": "as above"}], "CH2CHCH2*": [{"step": "CH2CHCH2* → CH2CHCH* + H*", "values": "as above"}]}, "the_precursor_alone": {"about": "One dose and purge of the precursor on the clean face at 400 °C, in rev-vdW-DF2's simulation.", "gases_given_off_less_taken_up_per_nm2": {"C2H2(g)": 24, "H2(g)": 24, "Ni(CH2CHCH2)2(g)": -9.5}, "left_on_each_nm2": {"C2*": 4.7, "C*": 0.093}, "one_of_its_routes": "Ni(CH2CHCH2)2(g) → Ni(s) + 3 C2H2(g) + 2 H2(g)", "steps": [{"step": "Ni(CH2CHCH2)2(g) → Ni(CH2CHCH2)2*", "values": "as above"}, {"step": "Ni(CH2CHCH2)2* → Ni(CH2CHCH2)(CH2CHCH)* + H*", "values": "as above"}, {"step": "Ni(CH2CHCH2)(CH2CHCH)* → Ni(CH2CHCH2)* + CH2CHCH*", "rev-vdW-DF2": [0.31, 0.48, 7.5, 8.3, 8.9], "r²SCAN+rVV10": [0.43, 0.43, 8.3, 8.9, 9.4], "optB88-vdW": [0.3, 0.52, 7.1, 7.9, 8.6], "RPBE": [0.16, 0.76, 4.6, 5.9, 6.8], "bonds_at_the_saddle": "Ni–C 3.12 Å", "log10_prefactor": 12.5}, {"step": "Ni(CH2CHCH2)* → Ni* + CH2CHCH2*", "values": "as above"}, {"step": "CH2CHCH2* → CH2CHCH* + H*", "values": "as above"}, {"step": "CH2CHCH* → CHCHCH* + H*", "times": "2", "values": "as above"}, {"step": "CHCHCH* → C2H2* + CH*", "times": "2", "values": "as above"}, {"step": "2 CH* → C2H2*", "values": "as above"}, {"step": "C2H2* → C2H2(g)", "times": "3", "rev-vdW-DF2": [2.83, 2.83, -12.8, -7.6, -4.0], "r²SCAN+rVV10": [2.99, 2.99, -14.6, -9.1, -5.3], "optB88-vdW": [2.65, 2.65, -10.9, -6.1, -2.7], "RPBE": [1.99, 1.99, -3.9, -0.3, 2.2], "log10_prefactor": 17.2}, {"step": "2 H* → H2*, with no saddle by assumption", "times": "2", "values": "as above"}, {"step": "H2* → H2(g)", "times": "2", "values": "as above"}, {"step": "Ni* → Ni(s)", "values": "as above"}]}, "by_thermodynamics": {"about": "Each reactant's most favourable overall reaction by itself or with the film, whatever its rate, among the calculated solids and this network's gases, by rev-vdW-DF2's free energy at 300 °C.", "Ni(CH2CHCH2)2": {"reaction": "Ni(CH2CHCH2)2(g) → Ni(s) + 7/2 C(s) + 5/2 CH4(g)", "electronic energy, and free energy at 200, 300 and 400 °C with each gas at 1 bar, in eV": {"rev-vdW-DF2": [-3.86, -4.63, -4.77, -4.91], "r²SCAN+rVV10": [-4.01, -4.77, -4.92, -5.06], "optB88-vdW": [-3.89, -4.66, -4.8, -4.94], "RPBE": [-3.27, -4.04, -4.18, -4.32]}, "agreement": "The functionals agree on the sign at 300 °C, where they differ by up to 0.74 eV, or 16% of its mean size."}, "CH3CH2I": {"reaction": "1/2 Ni(s) + CH3CH2I(g) → 1/2 NiI2(s) + 3/4 C(s) + 5/4 CH4(g)", "electronic energy, and free energy at 200, 300 and 400 °C with each gas at 1 bar, in eV": {"rev-vdW-DF2": [-1.06, -1.09, -1.09, -1.08], "r²SCAN+rVV10": [-1.4, -1.42, -1.42, -1.42], "optB88-vdW": [-1.18, -1.21, -1.21, -1.2], "RPBE": [-0.65, -0.67, -0.67, -0.67]}, "agreement": "The functionals agree on the sign at 300 °C, where they differ by up to 0.75 eV, or 68% of its mean size."}, "H2": "none"}, "decomposition_in_the_gas": {"method": "Single points in Gaussian bases in our DFT code, on PBE0-D3(BJ) structures, for the single steps that a search with the learned potential OrbMol-v2 found likeliest. Saddles have transition-state theory's rates, and bonds that break without one a ceiling, from rejoining at every collision. The rates are for 10 Pa of the vapour in 100 Pa of N2, and are forward ones alone, so less is lost where the products rejoin. Surfaces, chains and routes of several steps aren't counted, and can be far faster. Against 5 measured rates of silanes' and aluminium alkyls' eliminations at high pressure, the rates were off by a mean factor of 18.1 in ωB97M-V, 19.8 in PBE0-D3(BJ) and 86.0 in r²SCAN-D4. As free-energy barriers, in ωB97M-V, 8 differences between them of over 0.2 eV (0.68 on average) were 29% off, and 100% had the right sign. So ωB97M-V missed our pass mark (tenfold, with differences under 50% off and 85% right in sign). No transition metal's rate was checked, nor the slowing at low pressure. These rates aren't in the simulation.", "Ni(CH2CHCH2)2": {"fastest_at_400_°C": "Ni(CH2CHCH2)2 → Ni + CH2CHCH2CH2CHCH2", "doubts": ["Some of these results are doubtful; see the notes after them."], "log10 of a ceiling on the calculated channels' forward rate per second at 200, 300 and 400 °C": {"ωB97M-V": [-9.1, -4.5, -1.2], "PBE0-D3(BJ)": [-11.0, -6.0, -2.5], "r²SCAN-D4": [-18.6, -11.8, -7.0], "ωB97M(2)": [-25.7, -17.7, -12.1], "CCSD(T)": [-18.4, -12.1, -7.7]}, "notes_on_the_results": {"doubts": ["The fastest channel, Ni(CH2CHCH2)2 → Ni + CH2CHCH2CH2CHCH2, needs a change of spin, so its real rate may be lower by many powers of ten.", "ωB97M-V's energy of Ni(CH2CHCH2)2 → Ni + CH2CHCH2CH2CHCH2 is 84 kJ/mol below CCSD(T)'s 334 (both electronic), so the main value is unsure.", "The energy of Ni(CH2CHCH2)2 → Ni + CH2CHCH2CH2CHCH2 by ωB97M(2) lies 66 kJ/mol outside the other functionals' 250 to 357 (all electronic). Either side may be wrong."]}}, "CH3CH2I": {"fastest_at_400_°C": "CH3CH2I → C2H5 + I", "log10 of a ceiling on the calculated channels' forward rate per second at 200, 300 and 400 °C": {"ωB97M-V": [-9.1, -5.1, -2.4], "PBE0-D3(BJ)": [-9.4, -5.3, -2.5], "r²SCAN-D4": [-8.0, -4.2, -1.5], "ωB97M(2)": [-10.2, -6.0, -3.1], "CCSD(T)": [-10.0, -5.8, -3.0]}}, "H2": {"fastest_at_400_°C": "H2 → 2 H", "log10 of a ceiling on the calculated channels' forward rate per second at 200, 300 and 400 °C": {"ωB97M-V": [-39.8, -31.6, -25.8], "PBE0-D3(BJ)": [-38.0, -30.1, -24.5], "r²SCAN-D4": [-39.4, -31.3, -25.6], "ωB97M(2)": [-39.8, -31.6, -25.8], "CCSD(T)": [-40.2, -31.9, -26.1]}}}}, "simulated_growth": {"about": "Simulated every 25 °C. Growth is the metal's atoms a nm² in the last cycle, and counts from 0.15. It's unlimited, as in chemical vapour deposition, if it's over 30 or if a dose of the precursor by itself still deposits over a quarter as much after 200 to 1,900 s of it, on the shared steps, which lack any traps or routes that this cycle's add. That deposit may then still be changing, by tenfold or more. What one reactant deposits otherwise is named at about that share, and etching is a net loss of the metal. Such rates assume an endless supply of gas. Self-limited growth needn't be saturated, since the cycle may clear the residues that stop a reactant by itself. A window is where growth is self-limited, the metal's share of the deposit is within 9 at.% of the film's, the precursor doesn't go on depositing with its residues, and no foreign solid is named. One is named only if it's favoured at the end of every dose (in unlimited growth, of the precursor's), among the elements and the incomplete set of compounds, nearly all binary, that were calculated. The face also has to hold over one atom a nm² of each of its foreign elements, even if only in whole ligands, so a solid may be favoured within a window too. Of several, the one that gains most for each of its atoms is named, though another may be more stable. Wherever growth passed those tests as self-limited, up to five cycles were also run with the precursor's dose 100 times as long, and likewise with that of any co-reactant with Al or Zn. The precursor's part of a deposit is its metal, and that co-reactant's is all the rest. Unless that part was then under 4.5 atoms a nm², or under 7.5 times the usual growth, whole runs followed with the dose 10 and 100 times as long, and one that swings gives its mean. A rise from one length to the next is steep if each usual dose's length adds over 0.15 atoms a nm², and over a quarter of the usual growth. Growth doesn't count as self-limited where that part passes 45 atoms a nm² (80 for the precursor on a metal, with a co-reactant of Si or B, or with one of Al or Zn where the precursor alone deposits under 0.15) with or after a steep rise, even if it then levels off. Where the hundredfold dose gave under 45, but over 13.5 and over 22.5 times the usual growth, a dose 1,000 times as long was run too, which counts only if its own rise is steep. All those runs start from the clean face, which a longer dose can poison sooner, so a rise can be missed. The amounts are given up to 400 °C, and not for the further runs. All four functionals put every checked deposition from a halide, a carbonyl or RuO4 too far uphill, by about half of its enthalpy's mean size, so a lack of growth, or etching, may be false even where they agree.", "doubt": "The precursor's carbon has no sink in the model's main runs, so any that stays shuts the face, and limits the growth by assumption. A lack of deposition by the precursor alone, or a window's upper end, is therefore no sign that it's stable. In the other limit, if its carbon can also become graphite with no barrier, which may be too easy, the precursor alone first goes on depositing at 150 °C in rev-vdW-DF2. Only bare C atoms and chains become graphite, so any other fragments can jam the face, and delay that by over 100 K.", "rev-vdW-DF2": {"outcomes": {"50 °C": "no growth of Ni", "75 to 100 °C": "no growth of Ni, with solid C favoured", "125 °C": "self-limited growth, with solid C favoured", "150 to 225 °C": "self-limited growth", "250 °C": "growth; the deposit rises steeply with a longer dose of Ni(CH2CHCH2)2, to several layers", "275 to 400 °C": "unlimited growth, with solid C favoured", "425 to 475 °C": "unlimited growth, with solid C favoured; the precursor by itself deposits more if its residues can form Ni3C (which is unstable to its elements at 300 °C, and so stands for an impure film)", "500 to 650 °C": "unlimited growth, with solid C favoured"}, "°C": [100, 150, 200, 250, 300, 350, 400], "Ni in a cycle": [0.12, 1.8, 1.9, 2.4, 3.6, 5.9, 9.5], "Ni from the precursor alone, with no sink for its carbon": [0, 0.011, 0.11, 0.49, 1.3, 3.2, 7.0], "Ni from the precursor alone, if its residues can form solids, and its carbon graphite, with no barrier": [0, 0.76, 9.8, 160, 1800, 14000, 76000], "atoms a nm² in a cycle with longer doses of Ni(CH2CHCH2)2": {"200 °C": {"times as long": [1, 10, 100], "Ni": [1.9, 3.0, 14]}, "225 °C": {"times as long": [1, 10, 100], "Ni": [2.1, 5.0, 35]}, "250 °C": {"times as long": [1, 10, 100], "Ni": [2.4, 8.3, 67]}}, "C left in broken ligands by its first dose": [10, 11, 9.6, 9.5, 9.5, 9.5, 9.5], "at_100_°C_where_the_cycles_give_no_growth": {"left_on_each_nm2": {"I*": 4.8, "C2H2*": 4.3, "CHC*": 0.34, "H*": 0.28}, "most_limiting_step": "C2H2* → 2 CH*, in the dose and purge of H2. Its barrier on the bare face is 1.07 eV. Made ten times faster both ways, it raises the growth a few cycles later from 0.12 to 0.23, the most of 20 tried that pile up no residue. Over the last 20 of 200 more cycles the mean growth is 0.23 with that haste, and 0.12 without."}}, "r²SCAN+rVV10": {"outcomes": {"50 to 75 °C": "no growth of Ni", "100 °C": "no growth of Ni, with solid C favoured", "125 to 150 °C": "self-limited growth, with solid C favoured", "175 to 300 °C": "self-limited growth", "325 °C": "growth; the deposit rises steeply with a longer dose of Ni(CH2CHCH2)2, to several layers", "350 to 650 °C": "unlimited growth, with solid C favoured"}, "°C": [100, 150, 200, 250, 300, 350, 400], "Ni in a cycle": [0.12, 1.6, 1.8, 1.8, 2.4, 3.4, 4.1], "Ni from the precursor alone, with no sink for its carbon": [0, 0, 0.0081, 0.043, 0.26, 1.2, 2.2], "Ni from the precursor alone, if its residues can form solids, and its carbon graphite, with no barrier": [0, 0.62, 8.5, 140, 1700, 13000, 74000], "atoms a nm² in a cycle with longer doses of Ni(CH2CHCH2)2": {"275 °C": {"times as long": [1, 10, 100], "Ni": [2.0, 4.1, 25]}, "300 °C": {"times as long": [1, 10, 100], "Ni": [2.4, 7.3, 57]}, "325 °C": {"times as long": [1, 10, 100], "Ni": [2.9, 13, 110]}}, "C left in broken ligands by its first dose": [10, 11, 9.7, 9.5, 9.5, 9.5, 9.5], "at_100_°C_where_the_cycles_give_no_growth": {"left_on_each_nm2": {"I*": 4.8, "C2H2*": 4.7, "H*": 3.7, "CHC*": 0.05}, "most_limiting_step": "2 CH* → C2H2*, in the dose and purge of Ni(CH2CHCH2)2. Its barrier on the bare face is 0.66 eV. Made ten times faster both ways, it raises the growth a few cycles later from 0.12 to 0.43, the most of 18 tried that pile up no residue. Over the last 20 of 200 more cycles the mean growth is 0.43 with that haste, and 0.12 without."}}, "optB88-vdW": {"outcomes": {"50 to 125 °C": "no growth of Ni, with solid C favoured", "150 to 200 °C": "self-limited growth", "225 °C": "growth; the deposit rises steeply with a longer dose of Ni(CH2CHCH2)2, to several layers", "250 to 650 °C": "unlimited growth, with solid C favoured"}, "°C": [100, 150, 200, 250, 300, 350, 400], "Ni in a cycle": [0, 2.1, 2.4, 4.6, 18, 51, 78], "Ni from the precursor alone, with no sink for its carbon": [0, 0.051, 0.25, 2.0, 14, 46, 75], "Ni from the precursor alone, if its residues can form solids, and its carbon graphite, with no barrier": [0.0069, 5.3, 67, 790, 6300, 36000], "atoms a nm² in a cycle with longer doses of Ni(CH2CHCH2)2": {"200 °C": {"times as long": [1, 10, 100], "Ni": [2.4, 5.4, 36]}, "225 °C": {"times as long": [1, 10, 100], "Ni": [3.0, 12, 99]}}, "still_changing_in_the_last_cycle": "125 °C", "C left in broken ligands by its first dose": [13, 11, 9.5, 9.5, 9.5, 9.5, 9.5], "at_125_°C_where_the_cycles_give_no_growth": {"left_on_each_nm2": {"CH3C*": 5.1, "I*": 4.8, "C2H2*": 1.2, "CHC*": 0.57}, "most_limiting_step": "CH2CH* + H* → C2H4*, in the dose and purge of H2. Its barrier on the bare face is 0.58 eV. Made ten times faster both ways, it raises the growth a few cycles later from 0.058 to 0.97, the most of 21 tried that pile up no residue. Over the last 20 of 200 more cycles the mean growth is 0.97 with that haste, and 0.059 without."}}, "RPBE": {"outcomes": {"50 to 600 °C": "no growth of Ni", "625 °C": "unlimited growth", "650 °C": "unlimited growth, with solid C favoured"}, "°C": [100, 150, 200, 250, 300, 350, 400], "Ni in a cycle": [0, 0, 0.0061, 0.011, 0.019, 0.03, 0.045], "Ni from the precursor alone, with no sink for its carbon": [0, 0, 0, 0, 0.0069, 0.012, 0.02], "Ni from the precursor alone, if its residues can form solids, and its carbon graphite, with no barrier": [0, 0, 0.0061, 0.011, 0.019, 0.031, 0.047], "C left in broken ligands by its first dose": [0.0079, 0.019, 0.036, 0.067, 0.11, 0.18, 0.27], "at_400_°C_where_the_cycles_give_no_growth": {"left_on_each_nm2": {"I*": 2.5}, "most_limiting_step": "Ni(CH2CHCH2)2* → Ni(CH2CHCH2)* + CH2CHCH2*, in the dose and purge of Ni(CH2CHCH2)2. Its barrier on the bare face is 0.33 eV. Made ten times faster both ways, it raises the growth a few cycles later from 0.045 to 0.31, the most of 29 tried that pile up no residue. Over the last 20 of 200 more cycles the mean growth is 0.31 with that haste, and 0.045 without."}}, "rev-vdW-DF2, if every adsorbate crowds every other": {"50 to 125 °C": "no growth of Ni, with solid C favoured", "150 °C": "self-limited growth, with solid C favoured", "175 to 200 °C": "self-limited growth", "225 °C": "growth; the deposit rises steeply with a longer dose of Ni(CH2CHCH2)2, to several layers", "250 to 650 °C": "unlimited growth, with solid C favoured"}, "rev-vdW-DF2, if a metal atom can join or leave the film with one halogen, as at a kink": {"50 °C": "no growth of Ni", "75 to 100 °C": "no growth of Ni, with solid C favoured", "125 °C": "self-limited growth, with solid C favoured", "150 to 225 °C": "self-limited growth", "250 °C": "growth; the deposit rises steeply with a longer dose of Ni(CH2CHCH2)2, to several layers", "275 to 400 °C": "unlimited growth, with solid C favoured", "425 to 475 °C": "unlimited growth, with solid C favoured; the precursor by itself deposits more if its residues can form Ni3C (which is unstable to its elements at 300 °C, and so stands for an impure film)", "500 to 650 °C": "unlimited growth, with solid C favoured"}}, "one_simulated_cycle": {"about": "Cycle 18 of rev-vdW-DF2's simulation at 200 °C, on each nm². Only the largest amounts are given.", "doses": [{"dose": "Ni(CH2CHCH2)2", "gases_given_off_less_taken_up": {"H2(g)": 6.0, "Ni(CH2CHCH2)2(g)": -1.9, "C2H2(g)": 0.78, "CH3CHCH2(g)": 0.0097}, "left_after_its_purge": {"I*": 4.8, "CHC*": 4.1, "C2H2*": 0.44, "C2*": 0.22}}, {"dose": "CH3CH2I", "gases_given_off_less_taken_up": {"H2(g)": 0.26, "C2H2(g)": 0.016}, "left_after_its_purge": {"I*": 4.8, "CHC*": 4.1, "C2*": 0.48, "C2H2*": 0.2}}, {"dose": "H2", "gases_given_off_less_taken_up": {"H2(g)": -14, "CH4(g)": 7.1, "C2H4(g)": 1.2, "CH3CHCH2(g)": 0.036}, "left_after_its_purge": {"I*": 4.8}}]}, "simulated_window_up_to_400_°C": {"rev-vdW-DF2": "150 to 225 °C", "r²SCAN+rVV10": "175 to 300 °C", "optB88-vdW": "150 to 200 °C", "RPBE": "none", "agreement": "The functionals disagree on whether there is one.", "rev-vdW-DF2, if every adsorbate crowds every other": "175 to 200 °C", "rev-vdW-DF2, if a metal atom can join or leave the film with one halogen, as at a kink": "150 to 225 °C", "what the precursor's own deposition leaves of each window if its carbon can also become graphite with no barrier": {"rev-vdW-DF2": "none", "r²SCAN+rVV10": "none", "optB88-vdW": "150 °C"}, "caveat": "Within rev-vdW-DF2's window, a long dose of the precursor by itself favours solid C. It might go on decomposing on that solid, which the model can't show, so a real window may end far lower.", "solids_within_a_cycle": "At 200 °C rev-vdW-DF2 favours solid C after Ni(CH2CHCH2)2, by 1.19 eV an atom; and C after CH3CH2I, by 1.13 eV an atom. The model keeps such atoms on top, for another dose to remove, so a real film may be less pure, or that solid.", "self-limited growth, without the window's other conditions": {"rev-vdW-DF2": "125 to 225 °C", "r²SCAN+rVV10": "125 to 300 °C", "optB88-vdW": "150 to 200 °C", "RPBE": "none"}}}